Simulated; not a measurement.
{"material": "amorphous Si₆₀B₃₄P₆ oxide", "family": "silicate glasses and oxynitrides", "design": {"base": "Si", "second": "B", "second_percent": 34, "third": "P", "third_percent": 6, "fourth": null, "fourth_percent": 0, "nitrogen": 0}, "nominal_atomic_percent": {"B": 11.89, "O": 65.03, "P": 2.1, "Si": 20.98}, "method": "One cell of this glass, which learned potentials quenched from the melt and DFT then relaxed. One cell's values scatter about the glass's. Springs kept the hot anions from pairing. So fast a quench leaves more disorder than a real glass has, and the composition may really crystallise or unmix. VASP then calculated the cells in r²SCAN+rVV10 at one k-point, without spin. A cell counts as relaxed if no force is over 0.15 eV/Å. A learned potential proposes how the ions follow a strain or a field, and directions in which it slides are pinned. That can leave one cell's modulus a fifth too high. The moduli are Voigt's averages, an upper bound. Neighbours are counted within 1.32 times the cation's usual distance to its three nearest anions, and their means are over the cations. The mean bond length averages each kind of bond's median. The formation energy is from the elements' crystals and molecules, whose runs had their own cutoff and k-meshes, with no correction. The electrons' responses are plain r²SCAN's. The spectrum is of independent electrons on a finer mesh, with the empty bands raised by HSE06's shift. Tauc's line is fitted where α is 30,000 to 200,000 per cm, and no gap is given where it ends well below the cells' lowest transitions. The index is at 633 nm, from ε∞ in a finite field, with that spectrum's dispersion.", "check_against_measurements": {"summary": "Against measurements on dense films and bulk glasses of oxides and oxynitrides, this method's mean error, and its root-mean-square error in a change, were: density 1% low and 5% (45 cases); Young's modulus 18% low and 21% (29 cases); index 1% high and 3% (34 cases); dielectric constant κ 3% low and 37% (76 cases); Tauc gap 13% low and 23% (31 cases, and 1 with no value). Over amorphous materials of all sorts, they were 1% high and 2% for 50 bond lengths, and 1% high and 13% for 53 coordination numbers. No formation energy or thermal conductivity was compared.", "properties": {"density": {"bar": "met", "least_change_taken_as_resolved": "12%"}, "Young's modulus": {"bar": "missed, with an error in a change of 21% (23% among films), against a bar of 11% and 64% for predicting no change", "least_change_taken_as_resolved": "26%"}, "refractive index": {"bar": "missed, with an error in a change of 4.1% among films, against a bar of 3.5% and 19% for predicting no change", "least_change_taken_as_resolved": "7%"}, "dielectric constant κ": {"bar": "missed, with an error in a change of 37% (45% among films), against a bar of 15% and 90% for predicting no change", "least_change_taken_as_resolved": "45%"}, "Tauc gap": {"bar": "missed, with an error in a change of 23%, against a bar of 9% and 39% for predicting no change", "least_change_taken_as_resolved": "26%"}, "mean bond length": {"bar": "missed, with an error in a change of 2.7% among films, against a bar of 2% and 22% for predicting no change", "least_change_taken_as_resolved": "4%"}, "mean coordination number": {"bar": "missed, with an error in a change of 13% (15% among films), against a bar of 10% and 69% for predicting no change", "least_change_taken_as_resolved": "17%"}}}, "atoms_in_the_cell": {"B": 12, "O": 65, "P": 2, "Si": 21}, "density_g_per_cm3": 2.049, "youngs_modulus_gpa": 33.031, "mean_coordination": 3.657, "mean_bond_length_angstrom": 1.545, "formation_energy_ev_per_atom": -2.773, "static_dielectric_constant": 3.515, "refractive_index": 1.45, "tauc_gap_ev": 7.906, "bulk_modulus_gpa": 20.689, "shear_modulus_gpa": 13.385, "electronic_dielectric_constant": 2.081, "hse06_gap_between_levels_at_gamma_ev": 6.907, "failures": [], "structure_from_the_learned_potential": {"cubic_cell_side_angstrom": 11.39, "positions_angstrom": {"B": [[8.876, 9.527, 1.538], [3.188, 1.56, 3.985], [0.672, 1.456, 3.447], [4.658, 9.669, 3.314], [4.08, 1.855, 6.417], [1.062, 7.94, 8.631], [5.574, 9.504, 5.642], [5.735, 8.955, 8.024], [1.203, 9.566, 6.806], [6.879, 2.246, 2.379], [6.265, 3.092, 10.065], [4.655, 3.78, 0.398]], "O": [[7.34, 6.676, 0.527], [3.566, 5.979, 8.321], [10.787, 3.087, 6.413], [3.969, 1.515, 5.09], [3.745, 1.442, 2.73], [4.492, 3.11, 6.762], [5.627, 5.702, 10.052], [0.563, 7.351, 0.253], [7.493, 9.448, 1.36], [1.149, 6.615, 8.949], [2.28, 4.43, 9.976], [4.918, 7.336, 0.64], [0.097, 2.685, 8.914], [7.81, 7.454, 5.586], [6.331, 2.933, 8.727], [5.233, 10.882, 2.991], [4.735, 9.266, 4.604], [3.874, 0.918, 7.404], [8.014, 2.646, 1.714], [1.243, 2.34, 11.285], [1.503, 4.401, 7.485], [9.667, 10.619, 1.669], [1.054, 4.784, 0.878], [10.97, 2.145, 3.864], [8.893, 9.991, 10.06], [3.381, 3.647, 0.829], [6.638, 2.651, 3.644], [0.103, 9.421, 3.18], [11.269, 4.755, 4.55], [1.098, 8.305, 7.321], [8.395, 1.093, 11.146], [4.19, 0.022, 0.674], [8.709, 9.266, 7.348], [9.42, 9.439, 4.816], [1.529, 1.75, 6.936], [8.959, 3.479, 4.564], [6.914, 5.163, 4.502], [3.94, 8.944, 2.442], [0.494, 9.891, 5.691], [0.897, 8.911, 9.585], [6.546, 9.883, 8.618], [9.862, 3.173, 0.093], [9.204, 6.142, 3.752], [6.889, 9.889, 5.473], [9.317, 8.203, 1.689], [2.032, 10.477, 7.354], [5.061, 9.22, 6.869], [5.904, 5.235, 7.512], [5.608, 7.721, 8.56], [0.55, 0.497, 2.482], [2.792, 8.718, 0.036], [8.6, 0.36, 8.547], [10.819, 0.561, 10.266], [1.889, 0.774, 9.322], [7.438, 3.336, 10.763], [5.481, 4.725, 0.993], [7.003, 3.184, 6.22], [0.597, 9.997, 0.636], [2.615, 6.759, 1.772], [1.854, 1.763, 4.069], [11.14, 7.442, 4.943], [7.044, 7.377, 3.041], [0.141, 6.436, 2.611], [5.073, 3.035, 10.717], [6.02, 1.433, 1.686]], "P": [[4.738, 0.54, 1.914], [8.532, 2.602, 0.218]], "Si": [[5.142, 6.181, 8.582], [5.922, 3.622, 7.327], [1.969, 3.773, 0.035], [2.325, 0.603, 7.779], [9.269, 0.225, 10.066], [0.636, 3.018, 7.43], [3.563, 7.958, 1.233], [7.73, 6.529, 4.248], [8.135, 10.157, 8.583], [7.709, 7.808, 1.621], [10.797, 6.183, 3.982], [2.11, 5.346, 8.661], [0.646, 1.597, 9.988], [7.384, 3.622, 4.722], [5.852, 6.102, 0.211], [8.22, 9.018, 5.81], [1.1, 6.312, 1.363], [1.189, 8.765, 11.172], [10.526, 3.35, 4.846], [10.991, 9.026, 4.656], [11.281, 10.499, 1.992]]}}, "structure_relaxed_by_dft": {"cubic_cell_side_angstrom": 11.386, "positions_angstrom": {"B": [[8.87, 9.53, 1.532], [3.196, 1.569, 3.974], [0.674, 1.476, 3.434], [4.651, 9.67, 3.304], [4.083, 1.853, 6.412], [1.06, 7.936, 8.631], [5.558, 9.513, 5.646], [5.725, 8.96, 8.033], [1.2, 9.565, 6.804], [6.877, 2.25, 2.368], [6.261, 3.076, 10.058], [4.654, 3.771, 0.4]], "O": [[7.347, 6.662, 0.531], [3.572, 5.956, 8.318], [10.785, 3.06, 6.409], [3.972, 1.536, 5.082], [3.747, 1.434, 2.715], [4.475, 3.113, 6.778], [5.628, 5.69, 10.046], [0.552, 7.364, 0.265], [7.48, 9.44, 1.34], [1.171, 6.615, 8.965], [2.291, 4.419, 9.978], [4.921, 7.322, 0.631], [0.098, 2.663, 8.913], [7.81, 7.454, 5.589], [6.331, 2.93, 8.719], [5.231, 10.885, 2.973], [4.72, 9.285, 4.602], [3.889, 0.902, 7.391], [8.02, 2.645, 1.708], [1.241, 2.337, 11.294], [1.489, 4.396, 7.493], [9.665, 10.622, 1.656], [1.047, 4.789, 0.87], [10.969, 2.172, 3.844], [8.903, 9.975, 10.07], [3.379, 3.642, 0.836], [6.627, 2.665, 3.628], [0.101, 9.429, 3.174], [11.25, 4.768, 4.574], [1.089, 8.301, 7.319], [8.392, 1.077, 11.16], [4.198, 0.027, 0.659], [8.699, 9.272, 7.345], [9.41, 9.45, 4.809], [1.553, 1.751, 6.943], [8.947, 3.474, 4.577], [6.907, 5.165, 4.505], [3.945, 8.936, 2.429], [0.487, 9.897, 5.689], [0.88, 8.912, 9.582], [6.549, 9.871, 8.642], [9.861, 3.153, 0.078], [9.194, 6.151, 3.744], [6.879, 9.877, 5.466], [9.314, 8.2, 1.701], [2.031, 10.473, 7.354], [5.052, 9.248, 6.879], [5.914, 5.232, 7.504], [5.598, 7.714, 8.547], [0.545, 0.51, 2.477], [2.791, 8.705, 0.023], [8.599, 0.36, 8.56], [10.821, 0.549, 10.278], [1.899, 0.772, 9.328], [7.438, 3.307, 10.759], [5.49, 4.712, 0.994], [6.981, 3.166, 6.208], [0.608, 10.009, 0.633], [2.614, 6.754, 1.758], [1.859, 1.773, 4.055], [11.127, 7.453, 4.944], [7.034, 7.384, 3.042], [0.147, 6.434, 2.621], [5.068, 3.025, 10.713], [6.014, 1.441, 1.673]], "P": [[4.74, 0.543, 1.898], [8.532, 2.587, 0.217]], "Si": [[5.147, 6.174, 8.574], [5.915, 3.619, 7.323], [1.968, 3.77, 0.043], [2.344, 0.595, 7.785], [9.271, 0.214, 10.078], [0.639, 3.006, 7.43], [3.568, 7.952, 1.221], [7.721, 6.533, 4.249], [8.135, 10.149, 8.593], [7.706, 7.805, 1.62], [10.786, 6.191, 3.985], [2.114, 5.338, 8.664], [0.652, 1.585, 9.997], [7.372, 3.621, 4.719], [5.858, 6.088, 0.209], [8.215, 9.022, 5.806], [1.093, 6.315, 1.364], [1.186, 8.77, 11.165], [10.515, 3.353, 4.848], [10.982, 9.038, 4.651], [11.28, 10.508, 1.985]]}}, "run_times": ["melt and quench on the learned potential PET-MAD-S 1.6 (with VASP's single points, to correct its pressure), 6 runs (100 atoms): 6,182 to 6,832 s each on 4 vCPUs (AMD EPYC).", "r²SCAN+rVV10 relaxation in VASP, 6 runs (100 atoms): 322 to 499 s each on 16 vCPUs (AMD EPYC).", "r²SCAN response to a field in VASP, 4 runs (100 atoms): 1,145 to 1,957 s each on 16 vCPUs (AMD EPYC).", "r²SCAN+rVV10 force constants in VASP, 4 runs (100 atoms): 350 to 1,058 s each on 16 vCPUs (AMD EPYC, Intel Xeon).", "r²SCAN+rVV10 elastic constants in VASP, 5 runs (100 atoms): 1,017 to 1,250 s each on 16 vCPUs (AMD EPYC).", "HSE06 levels in VASP, 4 runs (100 atoms): 109 to 164 s each on 16 vCPUs (AMD EPYC, Intel Xeon).", "r²SCAN optical spectrum in VASP, 4 runs (100 atoms): 325 to 1,062 s each on 16 vCPUs (AMD EPYC, Intel Xeon).", "r²SCAN response to a field in VASP (again, by damped steps, as the Born charges had missed their sum rule), 3 runs (100 atoms): 1,263 to 2,588 s each on 16 vCPUs (AMD EPYC, Intel Xeon).", "r²SCAN+rVV10 elastic constants in VASP, with no result: 1,216 s on 16 vCPUs (AMD EPYC)."]}